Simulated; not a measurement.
{"series": "Fluorite oxides with 1 Al on cation sites and 1 P on cation sites, in a cell of 32 formula units, stress-free", "what_changes": "the host", "about": "These values are gathered from the members' own records, and the series may have further members that aren't given here. A pair of members is compared in the methods that have both. The methods disagree on it if two put it in opposite orders, each by more than any stated margin, and it's otherwise too close to tell if one is within that margin. Signs are counted likewise. A percentage is null where the mean size is within the margin. Agreement between methods doesn't show that they're right.", "quantities": [{"quantity": "the monoclinic (P2₁/c) phase's energy over the polar phase's, in meV per formula unit"}, {"quantity": "the tetragonal (P4₂/nmc) phase's energy over the polar phase's, in meV per formula unit"}, {"quantity": "the polar phase's gap, in eV", "methods_and_checks": ["DFT, from structures that the learned potential PET-MAD proposed. Each semilocal functional has its own relaxations, and any other method is a single point on those of r²SCAN+rVV10. The gap counts a defect's level. The nearest checks against measurements follow. The HSE06 gap, against a film of Hf0.5Zr0.5O2: 6% too high on 1 value (mark 10%). This met our marks."], "members": [{"member": "Hf0.5Zr0.5O2", "r²SCAN+rVV10": 4.35, "r²SCAN": 4.37, "PBEsol": 3.84, "LDA": 3.82, "HSE06": 5.49}, {"member": "HfO2", "note": "Its own record lists a doubt. Of two searches for the stress-free polar phase, before any neutral vacancy was added, the less distorted cell was kept, which lay 8% of the way to another phase or variant. The other, at 29%, was 9 meV per formula unit lower in r²SCAN+rVV10.", "r²SCAN+rVV10": 4.79, "r²SCAN": 4.83, "PBEsol": 4.2, "LDA": 4.14, "HSE06": 5.95}], "agreement": {"margin": 0.03, "all methods": {"on_each_member's_sign": {"agree": 2, "disagree": 0}, "on_each_pair's_order": {"agree": 1, "disagree": 0}}, "r²SCAN against r²SCAN+rVV10": {"on_each_member's_sign": {"agree": 2, "disagree": 0}, "on_each_pair's_order": {"agree": 1, "disagree": 0}, "mean_difference": 0.03, "mean_absolute_difference_as_percent_of_the_mean_size": 0.7, "mean_absolute_difference_in_changes_between_members_as_percent_of_their_mean_size": 4.5}, "PBEsol against r²SCAN+rVV10": {"on_each_member's_sign": {"agree": 2, "disagree": 0}, "on_each_pair's_order": {"agree": 1, "disagree": 0}, "mean_difference": -0.55, "mean_absolute_difference_as_percent_of_the_mean_size": 12.0, "mean_absolute_difference_in_changes_between_members_as_percent_of_their_mean_size": 18.2}, "LDA against r²SCAN+rVV10": {"on_each_member's_sign": {"agree": 2, "disagree": 0}, "on_each_pair's_order": {"agree": 1, "disagree": 0}, "mean_difference": -0.59, "mean_absolute_difference_as_percent_of_the_mean_size": 12.9, "mean_absolute_difference_in_changes_between_members_as_percent_of_their_mean_size": 27.3}, "HSE06 against r²SCAN+rVV10": {"on_each_member's_sign": {"agree": 2, "disagree": 0}, "on_each_pair's_order": {"agree": 1, "disagree": 0}, "mean_difference": 1.15, "mean_absolute_difference_as_percent_of_the_mean_size": 25.2, "mean_absolute_difference_in_changes_between_members_as_percent_of_their_mean_size": 4.5}}}, {"quantity": "the barrier to uniform reversal by the tetragonal structure, in meV per formula unit"}, {"quantity": "the barrier to uniform reversal across the cation planes, in meV per formula unit"}, {"quantity": "the barrier on the lowest free path found, in meV per formula unit"}, {"quantity": "the polarisation that reverses by the tetragonal structure, in μC/cm²", "methods_and_checks": ["DFT, from structures that the learned potential PET-MAD proposed. Each semilocal functional has its own relaxations, and any other method is a single point on those of r²SCAN+rVV10. The nearest checks against measurements follow, for r²SCAN+rVV10. The polarisation by the tetragonal route, against spontaneous ones inferred from Y-doped HfO2 films: 12% off on 3 values (mark 20%). This met our marks. That polarisation, against √3 times the remanent one of (111) HfO2 films with Ce, Y or Zr: 2.1 times as large on 5 values (mark 20%); the changes are 46% off; 2 of 2 go the right way. This missed our marks. A remanent value counts only the part of a film that is polar and switches."], "members": [{"member": "Hf0.5Zr0.5O2", "r²SCAN+rVV10": 44.7, "r²SCAN": 42.2, "PBEsol": 45.6, "LDA": 48.5}, {"member": "HfO2", "note": "Its own record lists a doubt. Of two searches for the stress-free polar phase, before any neutral vacancy was added, the less distorted cell was kept, which lay 8% of the way to another phase or variant. The other, at 29%, was 9 meV per formula unit lower in r²SCAN+rVV10.", "r²SCAN+rVV10": 44.8, "r²SCAN": 42.2, "PBEsol": 45.3, "LDA": 49.0}], "agreement": {"margin": 0.3, "all methods": {"on_each_member's_sign": {"agree": 2, "disagree": 0}, "on_each_pair's_order": {"agree": 0, "disagree": 0, "too_close_to_tell": 1}}, "r²SCAN against r²SCAN+rVV10": {"on_each_member's_sign": {"agree": 2, "disagree": 0}, "on_each_pair's_order": {"agree": 0, "disagree": 0, "too_close_to_tell": 1}, "mean_difference": -2.55, "mean_absolute_difference_as_percent_of_the_mean_size": 5.7, "mean_absolute_difference_in_changes_between_members_as_percent_of_their_mean_size": null}, "PBEsol against r²SCAN+rVV10": {"on_each_member's_sign": {"agree": 2, "disagree": 0}, "on_each_pair's_order": {"agree": 0, "disagree": 0, "too_close_to_tell": 1}, "mean_difference": 0.7, "mean_absolute_difference_as_percent_of_the_mean_size": 1.6, "mean_absolute_difference_in_changes_between_members_as_percent_of_their_mean_size": null}, "LDA against r²SCAN+rVV10": {"on_each_member's_sign": {"agree": 2, "disagree": 0}, "on_each_pair's_order": {"agree": 0, "disagree": 0, "too_close_to_tell": 1}, "mean_difference": 4.0, "mean_absolute_difference_as_percent_of_the_mean_size": 8.9, "mean_absolute_difference_in_changes_between_members_as_percent_of_their_mean_size": null}}}, {"quantity": "the polarisation that reverses across the cation planes, in μC/cm²", "methods_and_checks": ["DFT, from structures that the learned potential PET-MAD proposed. Each semilocal functional has its own relaxations, and any other method is a single point on those of r²SCAN+rVV10. The nearest checks against measurements follow, for r²SCAN+rVV10. The polarisation by the tetragonal route, against spontaneous ones inferred from Y-doped HfO2 films: 12% off on 3 values (mark 20%). This met our marks. That polarisation, against √3 times the remanent one of (111) HfO2 films with Ce, Y or Zr: 2.1 times as large on 5 values (mark 20%); the changes are 46% off; 2 of 2 go the right way. This missed our marks. A remanent value counts only the part of a film that is polar and switches."], "members": [{"member": "Hf0.5Zr0.5O2", "r²SCAN+rVV10": 76.4, "r²SCAN": 78.2, "PBEsol": 75.7, "LDA": 75.0}, {"member": "HfO2", "note": "Its own record lists a doubt. Of two searches for the stress-free polar phase, before any neutral vacancy was added, the less distorted cell was kept, which lay 8% of the way to another phase or variant. The other, at 29%, was 9 meV per formula unit lower in r²SCAN+rVV10.", "r²SCAN+rVV10": 77.3, "r²SCAN": 79.1, "PBEsol": 76.8, "LDA": 75.7}], "agreement": {"margin": 0.3, "all methods": {"on_each_member's_sign": {"agree": 2, "disagree": 0}, "on_each_pair's_order": {"agree": 1, "disagree": 0}}, "r²SCAN against r²SCAN+rVV10": {"on_each_member's_sign": {"agree": 2, "disagree": 0}, "on_each_pair's_order": {"agree": 1, "disagree": 0}, "mean_difference": 1.8, "mean_absolute_difference_as_percent_of_the_mean_size": 2.3, "mean_absolute_difference_in_changes_between_members_as_percent_of_their_mean_size": 0.0}, "PBEsol against r²SCAN+rVV10": {"on_each_member's_sign": {"agree": 2, "disagree": 0}, "on_each_pair's_order": {"agree": 1, "disagree": 0}, "mean_difference": -0.6, "mean_absolute_difference_as_percent_of_the_mean_size": 0.8, "mean_absolute_difference_in_changes_between_members_as_percent_of_their_mean_size": 22.2}, "LDA against r²SCAN+rVV10": {"on_each_member's_sign": {"agree": 2, "disagree": 0}, "on_each_pair's_order": {"agree": 1, "disagree": 0}, "mean_difference": -1.5, "mean_absolute_difference_as_percent_of_the_mean_size": 2.0, "mean_absolute_difference_in_changes_between_members_as_percent_of_their_mean_size": 22.2}}}]}